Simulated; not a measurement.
{"formula": "TaNb2VSe8", "space_group": "R3m", "property": "relaxed structure and formation energy", "method": {"name": "r²SCAN+rVV10", "program": "dft", "known_error": "On layered crystals in our tests, it missed measured formation enthalpies by 0.08 eV per atom and volumes by 1.9% on average. Its competing phases and elements may have used any of our builds. Put on one zero, their energies agreed within 0.13 meV per atom in nine of ten, but about one magnetic run in fifty ended in another state."}, "notes": ["The values with spin–orbit coupling rest on a further run, with no atom moved and the spins started along c. All the others leave it out.", "The hull is built from a list of measured and predicted phases of these elements, in the same method. Most of those were relaxed by a learned potential and then loosely by DFT, which in a few left the potential's cell as it was.", "In our tests the cohesive energies of 22 transition metals missed by 0.4 eV per atom on average, and a compound carries its elements' errors in proportion.", "The states at the Fermi level are averaged over about 0.1 eV.", "A label such as Nb1 counts that element's sites, in the structure's order.", "The formation energy is relative to bcc Ta, bcc Nb, bcc V and trigonal Se.", "Our list of phases has no other structure of this formula, so none was compared.", "Without a U, r²SCAN+rVV10 can turn an insulating sulfide or selenide with moments into a metal, as r²SCAN did GaV₄S₈ in our tests, though most such metals had no gap in HSE06 either.", "r²SCAN+rVV10 can give a metal moments that are too large, or that the real one lacks, and can choose the wrong order."], "caution": "Some of these results are doubtful; see the notes after them.", "structure": {"cell": {"a": 3.441, "c": 77.075}, "sites": [["Ta", "3a", 0, 0, 0], ["Nb", "3a", 0, 0, 0.249], ["Nb", "3a", 0, 0, 0.4982], ["V", "3a", 0, 0, 0.7493], ["Se", "3a", 0, 0, 0.0625], ["Se", "3a", 0, 0, 0.1029], ["Se", "3a", 0, 0, 0.3117], ["Se", "3a", 0, 0, 0.355], ["Se", "3a", 0, 0, 0.5606], ["Se", "3a", 0, 0, 0.6042], ["Se", "3a", 0, 0, 0.8098], ["Se", "3a", 0, 0, 0.8533]], "relaxed_in": "r²SCAN+rVV10", "before_relaxation": {"source": "a calculated one, made by putting other elements into a structure from the Materials Project or the Crystallography Open Database and relaxing it with the learned potential PET-OMat", "space_group": "R3m", "cell": {"a": 3.456, "c": 83.995}, "sites": [["Ta", "3a", 0, 0, 0], ["Nb", "3a", 0, 0, 0.2536], ["Nb", "3a", 0, 0, 0.5077], ["V", "3a", 0, 0, 0.7537], ["Se", "3a", 0, 0, 0.0683], ["Se", "3a", 0, 0, 0.1058], ["Se", "3a", 0, 0, 0.3134], ["Se", "3a", 0, 0, 0.3534], ["Se", "3a", 0, 0, 0.5669], ["Se", "3a", 0, 0, 0.6072], ["Se", "3a", 0, 0, 0.8208], ["Se", "3a", 0, 0, 0.8612]]}}, "values": {"formation_energy_eV_per_atom": -0.945, "energy_above_hull_meV_per_atom": 19, "cohesive_energy_eV_per_atom": 4.98, "band_gap_eV": 0.0, "states_at_fermi_level_per_eV_per_atom": 0.33, "unenhanced_sommerfeld_coefficient_mJ_per_K2_per_mol_of_atoms": 0.77, "density_g_per_cm3": 6.62, "volume_Å3_per_atom": 21.95, "magnetic_order": "ferromagnetic", "kind_of_order_is_decided_in_this_method": false, "net_moment_μB_per_formula_unit": 3.56, "formation_energy_with_spin_orbit_eV_per_atom": -0.944, "band_gap_with_spin_orbit_eV": 0.0, "states_at_fermi_level_with_spin_orbit_per_eV_per_atom": 0.36, "dimensions_of_bonding": 2, "is_polar": true, "nearest_neighbours_Å": {"V–Se": 2.52, "Ta–Se": 2.59, "Nb–Se": 2.6}, "neighbours": {"Ta": "6 Se (3 at 2.59 and 3 at 2.60 Å) and 6 Ta at 3.44 Å [TaSe₆ trigonal prism]", "Nb1 and Nb2": "6 Se at 2.60 Å and 6 Nb at 3.44 Å [NbSe₆ trigonal prism]", "V": "6 Se at 2.52 Å [VSe₆ trigonal prism]", "Se1 and Se2": "3 V at 2.52 Å", "Se3 and Se4": "3 Ta at 2.59 to 2.60 Å", "Se5, Se6, Se7 and Se8": "3 Nb at 2.60 Å"}, "shortest_distances_of_other_pairs_Å": {"V–V": 3.44}, "lowest_mixture_of_other_formulas": [{"formula": "NbSe2", "space_group": "P6_3/mmc", "share_of_atoms": 0.45, "formation_energy_eV_per_atom": -1.009, "structure_is_from": "the Materials Project"}, {"formula": "Ta2VSe6", "space_group": "C2/m", "share_of_atoms": 0.375, "formation_energy_eV_per_atom": -0.933, "structure_is_from": "Alexandria"}, {"formula": "V5Se8", "space_group": "C2/m", "share_of_atoms": 0.108, "formation_energy_eV_per_atom": -0.987, "structure_is_from": "the Materials Project"}, {"formula": "NbSe3", "space_group": "P2_1/m", "share_of_atoms": 0.067, "formation_energy_eV_per_atom": -0.801, "structure_is_from": "the Materials Project"}], "energy_above_that_mixture_meV_per_atom": 19}, "notes_on_the_results": {"notes": ["DFT reaches this structure both by itself and after a learned potential has taken the relaxation's first steps. No distortion of lower symmetry was looked for, except any that an order of spins or orbitals brings, so the crystal may be unstable against one.", "The crystal's relaxation moved far from the starting structure.", "Through its 6 Se, Ta shares edges with 6 Ta. Through its 6 Se, each Nb shares edges with 6 Nb. Through its 6 Se, V shares edges with 6 V.", "The strongest bonds, judged by their lengths, form layers, and the shortest contact between those is Se–Se at 3.69 Å.", "The magnetic order is undecided, since the lowest states are too close to rank with confidence."]}, "run_times": {"relaxation_and_ground_state": ["r²SCAN+rVV10 single point, 2 runs (12 atoms, 49 k-points, spin-polarised): 26 to 55 s each on 4 vCPUs (Intel Xeon).", "r²SCAN+rVV10 relaxation, 2 runs (12 atoms, spin-polarised): 43 s (121 k-points, 9 steps) and 47 s (392 k-points, 4 steps) on 16 vCPUs (AMD EPYC).", "r²SCAN+rVV10 relaxation, 2 runs (12 atoms, spin-polarised): 69 s (64 k-points, 2 steps) and 1.9 min (169 k-points, 5 steps) on 4 vCPUs (Intel Xeon).", "r²SCAN+rVV10 relaxation (12 atoms, 64 k-points, spin-polarised, 6 steps): 5 s on one H100 GPU.", "r²SCAN+rVV10 single point, 16 runs (light settings): from 25 s (12 atoms, 256 k-points) to 4.2 min (24 atoms, 169 k-points, spin-polarised) on 4 vCPUs, summing to 21 min.", "r²SCAN+rVV10 single point, 25 runs (spin-polarised, light settings): from 9 s (12 atoms, 196 k-points) to 3.3 min (24 atoms, 200 k-points) on 16 vCPUs, summing to 27 min.", "r²SCAN+rVV10 single point (24 atoms, 200 k-points, spin-polarised, light settings): 7 s on one H100 GPU.", "r²SCAN+rVV10 relaxation, 2 runs (spin-polarised): 58 s (24 atoms, 196 k-points, 5 steps) and 65 s (12 atoms, 392 k-points, 4 steps) on 16 vCPUs (AMD EPYC).", "r²SCAN+rVV10 single point with band energies, 2 runs (12 atoms, 392 k-points, spin-polarised): 84 s (bands at 54 k-points) and 91 s (bands at 88 k-points) on 4 vCPUs (Intel Xeon 6975P-C).", "r²SCAN+rVV10 single point with density of states (12 atoms, 100 k-points, 800-point k-mesh for the density of states, spin-polarised): 24 s on 16 vCPUs (AMD EPYC).", "r²SCAN+rVV10+SOC single point with density of states (12 atoms, 100 k-points, 800-point k-mesh for the density of states): 79 s on 16 vCPUs (AMD EPYC).", "Together these used 11 vCPU-hours and 12 s of an H100."]}}